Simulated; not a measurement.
{"formula": "Ca2ZnSb2", "space_group": "Pnma", "property": "relaxed structure and formation energy", "method": {"name": "r²SCAN+rVV10", "program": "dft"}, "notes": ["A learned potential took the relaxation's first steps, and DFT finished it. No distortion of lower symmetry was looked for, except any that an order of spins or orbitals brings, so the crystal may be unstable against one.", "The values with spin–orbit coupling rest on a further run, with no atom moved. All the others leave it out.", "The hull is built from a list of measured and predicted phases of these elements, in the same method. Most of those were relaxed by a learned potential and then loosely by DFT, which in a few left the potential's cell as it was.", "A label such as Ca1 counts that element's sites, in the structure's order.", "The formation energy is relative to fcc Ca, hcp Zn and rhombohedral Sb.", "With spin–orbit coupling a gap in r²SCAN+rVV10 is usually too narrow, so it needn't be nearer the real one than the gap without."], "caution": "Some of these results are doubtful; see the notes after them.", "values": {"formation_energy_eV_per_atom": -0.956, "energy_above_hull_meV_per_atom": 0, "cohesive_energy_eV_per_atom": 3.3, "band_gap_eV": 0.37, "gap_is_direct": true, "least_direct_gap_eV": 0.37, "density_g_per_cm3": 4.67, "volume_Å3_per_atom": 27.66, "magnetic_order": "none", "formation_energy_with_spin_orbit_eV_per_atom": -0.955, "band_gap_with_spin_orbit_eV": 0.26, "least_direct_gap_with_spin_orbit_eV": 0.26, "dimensions_of_bonding": 3, "is_polar": false, "nearest_neighbours_Å": {"Zn–Sb": 2.7, "Ca–Sb": 3.1}, "neighbours": {"Ca1": "5 Sb (1 at 3.10, 2 at 3.12 and 2 at 3.14 Å), 4 Zn (2 at 3.15 and 2 at 3.55 Å) and 3 Ca (2 at 3.65 and 1 at 3.76 Å) [1 more Sb at 3.68 Å]", "Ca2": "6 Sb (5 at 3.16 to 3.40 and 1 at 3.87 Å), 1 Zn at 3.57 Å and 1 Ca at 3.76 Å", "Zn": "4 Sb (2 at 2.70, 1 at 2.77 and 1 at 2.85 Å) and 5 Ca (2 at 3.15, 2 at 3.55 and 1 at 3.57 Å)", "Sb1": "2 Zn at 2.77 and 2.85 Å and 6 Ca (2 at 3.12, 2 at 3.14 and 2 at 3.21 Å)", "Sb2": "2 Zn at 2.70 Å (113° apart) and 6 Ca at 3.10 to 3.87 Å"}, "lowest_mixture_of_other_formulas": [{"formula": "Ca9Zn4Sb9", "space_group": "Pbam", "share_of_atoms": 0.929, "formation_energy_eV_per_atom": -0.973, "structure_is_from": "the Materials Project"}, {"formula": "Ca11Zn6Sb12", "space_group": "C2/m", "share_of_atoms": 0.048, "formation_energy_eV_per_atom": -0.919, "structure_is_by_analogy": true}, {"formula": "Ca4Zn51", "space_group": "R-3", "share_of_atoms": 0.023, "formation_energy_eV_per_atom": -0.193, "structure_is_from": "the Materials Project"}], "energy_above_that_mixture_meV_per_atom": -3}, "structure": {"cell": {"a": 7.188, "b": 4.522, "c": 17.019}, "sites": [["Ca", "4c", 0.019, 0.25, 0.232], ["Ca", "4c", 0.2275, 0.25, 0.4513], ["Zn", "4c", 0.1419, 0.25, 0.6582], ["Sb", "4c", 0.2605, 0.25, 0.8178], ["Sb", "4c", 0.2608, 0.25, 0.0813]], "relaxed_in": "r²SCAN+rVV10", "before_relaxation": {"source": "a guess, made by putting other elements into another crystal's structure, and relaxing or resizing it with learned potentials", "space_group": "Pnma", "cell": {"a": 7.217, "b": 4.524, "c": 17.132}, "sites": [["Ca", "4c", 0.0233, 0.25, 0.2322], ["Ca", "4c", 0.2282, 0.25, 0.4501], ["Zn", "4c", 0.137, 0.25, 0.6563], ["Sb", "4c", 0.2561, 0.25, 0.8176], ["Sb", "4c", 0.2623, 0.25, 0.0807]]}}, "notes_on_the_results": {"notes": ["With a gap as narrow as this crystal's, r²SCAN+rVV10 can put the wrong valley lowest, as it does in Ge.", "Another structure of this formula, one from the Materials Project in space group Pm, lies 4 meV per atom above the crystal, which counts as a tie, and has nearly the same volume.", "The relaxed crystal is itself among the listed phases, one built by analogy with a form of Ca₂CdSb₂.", "No moments survive from a start with parallel spins.", "The band gap is direct, at Γ.", "Spin–orbit coupling changes the gap by at most a third, and on average narrows the direct gaps by under a third of the least one, so the bands are taken not to be inverted by it.", "In r²SCAN+rVV10, a gap as narrow as this crystal's is often half the real one, or less."], "on_the_method": {"known_error": "On compounds with a large volume per atom in our tests, it missed measured formation enthalpies by 0.06 eV per atom and volumes by 1.7% on average. Its competing phases and elements may have used any of our builds. Put on one zero, their energies agreed within 0.13 meV per atom in nine of ten, but about one magnetic run in fifty ended in another state."}}, "run_times": {"relaxation_and_ground_state": ["The learned potential PET-MAD, first guess at the structure, which DFT may not use (20 atoms): 13 s on 4 vCPUs (AMD EPYC).", "r²SCAN+rVV10 single point, 3 runs (20 atoms): from 16 s (24 k-points, light settings) to 40 s (16 k-points, spin-polarised) on 4 vCPUs, summing to 81 s.", "r²SCAN+rVV10 single point, 3 runs (20 atoms): from 10 s (24 k-points, spin-polarised, light settings) to 16 s (96 k-points) on 16 vCPUs (AMD EPYC), summing to 38 s.", "r²SCAN+rVV10 relaxation (20 atoms, 32 k-points, 5 steps): 15 s on 16 vCPUs (AMD EPYC).", "r²SCAN+rVV10 single point with band energies, 2 runs (20 atoms, 48 k-points): 9 s (bands at 4 k-points) and 21 s (bands at 53 k-points) on 16 vCPUs (AMD EPYC).", "r²SCAN+rVV10+SOC single point with band energies, 2 runs (20 atoms, 24 k-points): 28 s (with a search for the band edges over many further k-points) and 33 s (bands at 11 k-points) on 16 vCPUs (AMD EPYC).", "Together these used 45 vCPU-minutes."]}}